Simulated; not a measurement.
{"formula": "BaScHO2", "space_group": "P3_221", "property": "Bader charges", "method": {"name": "r²SCAN, with Bader's analysis of the density", "program": "our DFT code", "known_error": "In our tests on over 100 crystals, our DFT code's and VASP's mean charges of an element differed by 0.01 e in the median, and by about 0.3 e at most, in perchlorates, where our DFT code's match a calculation with all the electrons."}, "notes": ["A Bader charge is not an oxidation state: in a salt it's usually smaller, and in an alloy it also counts how the atoms share the space.", "Our own script averages the atoms' charges, and gives any maximum of the density on a bond between two like atoms of a non-metal or metalloid to those atoms.", "The remaining notes are on the crystal's structure and ground state.", "The gap in r²SCAN is typically 20 to 30% too narrow, by our tests."], "values": {"mean_charges_e": {"Ba": 1.53, "Sc": 2.0, "O": -1.41, "H": -0.71}, "mean_basin_volumes_Å3": {"Ba": 23.4, "Sc": 8.9, "O": 14.5, "H": 10.6}}, "structure": {"cell": {"a": 5.896, "c": 7.174}, "sites": [["Ba", "3a", 0.3383, 0, "2/3"], ["Sc", "3b", 0.3628, 0, "1/6"], ["O", "6c", 0.1479, 0.6557, 0.0181], ["H", "3a", 0.8569, 0, "2/3"]], "relaxed_in": "r²SCAN", "starting_structure": "a calculated one from the Open Quantum Materials Database"}, "ground_state": {"method": "r²SCAN", "program": "our DFT code", "energy_above_hull_meV_per_atom": 0, "magnetic_order": "none"}, "run_times": {"this_property": ["Our DFT code, r²SCAN single point with Bader charges (15 atoms, 243 k-points): 23 s on 4 vCPUs (Intel Xeon)."]}}